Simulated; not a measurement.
{"formula": "LaIr4Ge6", "space_group": "I-42m", "property": "plasma frequency and Fermi velocity", "method": {"name": "r²SCAN", "program": "The DFT code and BoltzTraP2 26.3.1", "known_error": "In our tests on 28 metals, its plasma frequencies missed the measured ones by 13% in the median and were mostly too high, most of all in the magnets Fe and FeSn, at 1.7 and 2.6 times the measured."}, "notes": ["BoltzTraP2 interpolated the bands from 244 irreducible k-points. The sums over the Fermi surface are at 300 K, without spin–orbit coupling. The plasma frequency is Drude's, unscreened. All electrons are taken to have one mean free path λ, which isn't calculated. Correlations that make electrons heavier are left out."], "values": {"plasma_frequency_eV": 2.87, "rms_fermi_velocity_1e5_m_per_s": 5.52, "resistivity_times_mean_free_path_1e-16_ohm_m2": 34.3, "lowest_plasma_frequency_eV": 0.58, "highest_plasma_frequency_eV": 3.48, "resistivity_times_mean_free_path_along_best_axis_1e-16_ohm_m2": 23.2, "resistivity_times_mean_free_path_along_worst_axis_1e-16_ohm_m2": 742}, "structure": {"cell": {"a": 6.689, "c": 8.94}, "sites": [["La", "2a", 0, 0, 0], ["Ir", "8i", 0.1817, 0.1817, 0.4115], ["Ge", "4c", 0, 0.5, 0], ["Ge", "8i", 0.1701, 0.1701, 0.693]], "relaxed_in": "r²SCAN", "starting_structure": "a calculated one from the Alexandria database"}, "ground_state": {"method": "r²SCAN", "program": "dft", "energy_above_hull_meV_per_atom": 32, "magnetic_order": "none"}, "notes_on_the_results": {"notes": ["The plasma frequency is 3.48 eV in the ab plane and 0.58 along c, with a root mean square of 2.87. On their own k-mesh, these sums have 0.19 states per eV and atom at the Fermi level.", "The resistivity times λ is 23.2 × 10⁻¹⁶ Ω m² in the ab plane and 742 along c, with a harmonic mean of 34.3."]}, "run_times": {"this_property": ["r²SCAN single point with band energies (11 atoms, 6×6×6 k-mesh, bands at 40 k-points): 21 s on 4 vCPUs (AMD EPYC).", "r²SCAN single point with band energies, 4 runs (11 atoms, 6×6×6 k-mesh): from 15 s (bands at 102 k-points) to 31 s (bands at 320 k-points) on 16 vCPUs, summing to 91 s.", "BoltzTraP2, band interpolation and Boltzmann transport, 3 runs (11 atoms, 3 bands): from 4 s (40 irreducible k-points) to 5 s (244 irreducible k-points) on 4 vCPUs (AMD EPYC), summing to 13 s.", "Together these used 27 vCPU-minutes."]}}